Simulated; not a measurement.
{"formula": "SrAl2C2", "space_group": "P-3m1", "property": "large polarons", "method": {"name": "r²SCAN, by Fröhlich's model and Feynman's solution of it, from the band masses, the Born charges and the vibrations at Γ", "program": "dft", "known_error": "In our tests on six simple semiconductors and halides, the electrons' coupling lay within 20% of the value that follows from measurements in five (listed by Devreese, arXiv:cond-mat/0004497) and was half of it in CuCl (whose measured phonon we took from memory), and holes, edges of d or f bands and compounds of Pb, Bi or Po weren't tested."}, "notes": ["Masses are in electron masses, at the polar phonons' energy from each band edge, and α is the Fröhlich coupling. The model leaves out short-range forces, which can trap a carrier whatever its α."], "caution": "Some of these results are doubtful; see the notes after them.", "structure": {"cell": {"a": 3.519, "c": 6.584}, "sites": [["Sr", "1a", 0, 0, 0], ["Al", "2d", "1/3", "2/3", 0.3732], ["C", "2d", "1/3", "2/3", 0.6987]], "relaxed_in": "r²SCAN", "starting_structure": "a guess, made by putting other elements into another crystal's structure, and relaxing or resizing it with learned potentials"}, "values": {"electron_frohlich_coupling": 0.666, "electron_polaron_binding_meV": 40, "electron_polaron_mass_m_e": 0.43, "hole_frohlich_coupling": 0.888, "hole_polaron_binding_meV": 53, "hole_polaron_mass_m_e": 0.96, "mean_longitudinal_polar_phonon_meV": 59}, "ground_state": {"method": "r²SCAN", "program": "dft", "energy_above_hull_meV_per_atom": 0, "magnetic_order": "none"}, "notes_on_the_results": {"notes": ["ε∞ is 8.66 and ε₀ is 19.3, and 1/ε∞ − 1/ε₀, as a mean over directions, is 0.0632. The longitudinal polar modes that screen most lie between 20 and 87 meV. One mean stands for them only roughly.", "Electrons, at M: the conductivity mass is 0.37, and α uses ⟨√m⟩² = 0.45. Summed over the polar modes, α is 0.67, and with a mean phonon of 59 meV the length √(ħ/2mω) is 12.0 Å. The polaron is bound by 39.8 meV, and its mass is 0.43. With the band's anisotropy, the coupling is taken to add to the polaron's mass as α = 0.83 would in a round band. By direction and band, the masses run from about 0.17 to 0.99 or more, so one mass stands for them only roughly.", "Holes, at Γ: the conductivity mass is 0.81, and α uses ⟨√m⟩² = 0.80, over 2 bands. Summed over the polar modes, α is 0.89, and with a mean phonon of 59 meV the length √(ħ/2mω) is 9.0 Å. The polaron is bound by 53.3 meV, and its mass is 0.96. By direction and band, the masses run from about 0.20 to 2.8 or more, so one mass stands for them only roughly.", "With so narrow a calculated gap, ε∞ and a light band's mass can be far off, and the polarons' values with them.", "The remaining notes are on the crystal's structure and ground state.", "At its size, the gap in r²SCAN is typically 20 to 40% too narrow, by our tests, and can be under half the real one."]}, "run_times": {"this_property": ["r²SCAN DFPT Γ-point phonons, permittivity and Born charges with their ground state (5 atoms, 243 k-points, 1,125-point k-mesh for the density and further k-points of its own for the field's response): 24 s on 4 vCPUs (AMD EPYC).", "r²SCAN single point with band energies, 2 runs (5 atoms, 375 k-points): 7 s (bands at 98 k-points) and 7 s (bands at 56 k-points) on 4 vCPUs (AMD EPYC).", "Together these used 2.5 vCPU-minutes."]}}